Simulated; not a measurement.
{"formula": "LaYC", "space_group": "C2/m", "property": "magnetic ground state among collinear orders", "method": {"name": "r²SCAN+rVV10", "program": "dft", "known_error": "On metals with no moment on V to Ni or in an f shell in our tests, it told rightly whether a magnet has a net moment or is an antiferromagnet in 4 of 7, gave moments to 7 of 18 that have no magnetic order, and made weak magnets' moments several times too large. Its competing phases and elements may have used any of our builds. Put on one zero, their energies agreed within 0.13 meV per atom in nine of ten, but about one magnetic run in fifty ended in another state."}, "notes": ["The moments are spins alone, and a site's is that within a sphere whose radius is about 0.4 of its atom's shortest bond.", "The polarisation is averaged over about 0.1 eV."], "caution": "Some of these results are doubtful; see the notes after them.", "values": {"magnetic_order": "ferrimagnetic", "kind_of_order_is_decided_in_this_method": true, "net_moment_μB_per_formula_unit": 0.15, "magnetisation_T": 0.023, "site_moments_μB": {"La": [0.02, 0.01], "Y": [0.03, 0.0], "C": [0.01, -0.02]}, "spin_polarisation_at_fermi_level_percent": 17, "list_of_orders": [{"order": "the ground state's order", "energy_meV_per_magnetic_atom": -16.0}, {"order": "spins opposed in none of the La–La pairs at 3.62 Å and all at 5.53 Å", "energy_meV_per_magnetic_atom": -11.1}, {"order": "spins opposed in half of the Y–Y pairs at 3.39 Å and all at 4.24 Å", "energy_meV_per_magnetic_atom": -7.4}, {"order": "spins opposed in all of the Y–Y pairs at 3.39 Å and none at 4.24 Å", "energy_meV_per_magnetic_atom": -3.4}, {"order": "parallel spins", "energy_meV_per_magnetic_atom": 0}]}, "structure": {"cell": {"a": 12.994, "b": 3.681, "c": 6.439, "beta": 99.12}, "sites": [["La", "4i", 0.137, 0, 0.3753], ["Y", "4i", 0.3537, 0, 0.1126], ["C", "4i", 0.2464, 0, 0.7606]], "relaxed_in": "r²SCAN+rVV10", "starting_structure": "a calculated one from the Alexandria database"}, "ground_state": {"method": "r²SCAN+rVV10", "program": "dft", "energy_above_hull_meV_per_atom": 34}, "notes_on_the_results": {"notes": ["By their coarse meshes of k-points, the list's energies can be several meV off.", "Each spin is spread over several atoms or lies between them. The spin density's absolute value adds up to 0.58 μB per formula unit, and the moments within atomic spheres, without their signs, to 0.04. The state that counts as parallel spins has a net moment of 0.60 μB per formula unit. DFT often gives a metal weak moments that the real one lacks, so this one's may not be real.", "This is the lowest state found from 17 collinear starts. The list's distances and energies, per magnetic atom, are from rougher runs with fewer k-points, on the structure relaxed from parallel spins. With the two compared states relaxed and with the full k-points, this state lies 14.2 meV per magnetic atom below parallel spins. Most of the moment lies outside the spheres of the atoms that count as magnetic, so these energies aren't couplings between those atoms' spins. The list leaves out the starts that lost their opposed spins, or that were compared only on other k-points, and some higher states. The atoms that count as magnetic here are half of the La and half of the Y.", "Another opposed order of its spins, which wasn't relaxed, may lie as low, and would have somewhat different moments and bands."]}}